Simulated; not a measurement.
{"formula": "Nb3SBr7", "space_group": "P3m1", "property": "point defect", "of": {"defect": "interstitial H"}, "method": {"name": "HSE06 supercell at one k-point, with the atoms held where r²SCAN+rVV10 left them after a search in PBEsol, and corrected for its size", "program": "VASP 6.6.1, with our DFT code for the band gap and the permittivities, and pydefect 0.10.1 for the correction", "known_error": "Hydrogen's levels were 0.09 eV from measured ones on average in eight semiconductors."}, "notes": ["Charges from +1 to −1 were calculated, in a supercell of 55 atoms whose images lie 9.5 Å apart. There, at one mean-value k-point, away from Γ, VASP relaxed 15 defect structures with PBEsol, and then, with r²SCAN+rVV10, the best at each charge that the defect held. A relaxation stops, often at its first step in the second functional, once it is predicted to gain under 4 meV more in the first or 8 meV in the second, and that gain is counted. One that runs out of steps may have up to 50 meV left. The size correction (after Kumagai and Oba) uses a static permittivity of 5.2 to 9.4 by axis.", "Only its likeliest places were calculated, so a lower one may have been missed. Only the nearest neighbours are listed, so longer bonds may be left out."], "caution": "The crystal's structure or ground state is in some doubt; see the notes after the results.", "values": {"host_band_gap_eV": 1.6, "stable_charges": [1, 0, -1], "transition_levels": [{"charges": "+1/0", "above_valence_band_eV": 0.73, "below_conduction_band_eV": 0.88}, {"charges": "0/-1", "above_valence_band_eV": 1.37, "below_conduction_band_eV": 0.24}]}, "structure": {"cell": {"a": 7.114, "c": 6.32}, "sites": [["Nb", "3d", 0.1347, 0.8653, 0], ["S", "1a", 0, 0, 0.2729], ["Br", "1b", "1/3", "2/3", 0.7775], ["Br", "3d", 0.5017, 0.4983, 0.2283], ["Br", "3d", 0.8308, 0.1692, 0.7324]], "relaxed_in": "r²SCAN+rVV10", "starting_structure": "a calculated one from the Materials Project"}, "ground_state": {"method": "r²SCAN+rVV10", "program": "our DFT code", "energy_above_hull_meV_per_atom": 0, "magnetic_order": "none"}, "notes_on_the_results": {"notes": ["VASP then ran HSE06 on three of the defect's structures and on the perfect cell, with the atoms held. Those are the states that were stable in r²SCAN or might become so, and the hybrid hasn't tested any other charge. The valence-band top is the perfect cell's highest level, moved by r²SCAN's step from its k-point to the true top, and the gap of 1.6 eV is HSE06's by our DFT code.", "As the Fermi level rises through the gap, the defect's charge goes from +1 to 0, then −1. (+1/0) lies 0.73 eV above the valence-band top and 0.88 eV below the conduction-band bottom. (0/−1) lies 1.37 eV above the valence-band top and 0.24 eV below the conduction-band bottom.", "Counting from the valence-band top, the study from r²SCAN+rVV10's energies, in the same gap, has (+1/0) at 0.66 eV; (0/−1) at 1.33 eV.", "At a charge of +1, it has 1 S at 1.38 Å. At a charge of 0, with one unpaired electron and 75% of the atoms' spin on two Nb, it has 2 Nb at 1.80 Å. At a charge of −1, it has 2 Nb at 1.83 Å.", "The remaining notes are on the crystal's structure and ground state.", "At its size, the gap in r²SCAN+rVV10 is typically 20 to 40% too narrow, by our tests, and can be under half the real one."]}, "run_times": {"this_property": ["Our DFT code, r²SCAN single point, 2 runs (11 atoms): 9 s (48 k-points) and 15 s (162 k-points) on 4 vCPUs (AMD EPYC).", "Our DFT code, r²SCAN single point with band energies (11 atoms, 5×5×5 k-mesh, bands at 75 k-points): 10 s on 16 vCPUs (AMD EPYC).", "Our DFT code, r²SCAN single point with band energies (11 atoms, 5×5×5 k-mesh, bands at 29 k-points): 16 s on 4 vCPUs (AMD EPYC).", "Our DFT code, HSE06 single point with band energies (11 atoms, 80 k-points, bands at 1 k-point): 41 s on 16 vCPUs (AMD EPYC).", "Our DFT code, r²SCAN single point with band energies (11 atoms, 80 k-points, bands at 4 k-points): 9 s on 4 vCPUs (AMD EPYC).", "Our DFT code, r²SCAN DFPT Γ-point phonons, permittivity and Born charges with their ground state (11 atoms, 5×5×5 k-mesh, further k-points of its own for the field's response): 40 s on 16 vCPUs (AMD EPYC).", "pydefect, finite-size charge corrections, 17 runs: 2 to 3 s each on 4 vCPUs, summing to 45 s.", "Its runs, timed or not, include those on the perfect crystal, and the semilocal search for the defect's structures."]}}